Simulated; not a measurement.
{"step": "CHC* → C2* + H*", "face": "Rh(211)", "about": "Part of a network of reactions for the thermal atomic layer deposition of Rh on itself. The slab was cut from the crystal at rev-vdW-DF2's lattice (a = 3.811 Å), and is 8.4 Å thick, with its lowest 50% of atoms held. It has (111) terraces three atoms wide, between (100) steps. In rev-vdW-DF2's tests of this slab with Cl, CO and an adatom, a finer k-mesh than the energies' moved an energy of adsorption by up to 0.02 eV (1.3%), a wider cell (where the site was the same) by 0.006 eV (0.4%), and more held layers by 0.03 eV (1.7%), where the percentages are of those energies' mean size. The clean slab has no moment in rev-vdW-DF2, but r²SCAN+rVV10 has a magnetic state that is 2 meV an atom lower, which isn't used.", "method": "Plane-wave PAW DFT in our DFT code. rev-vdW-DF2 made the structures and vibrations, from starts that learned potentials proposed, and r²SCAN+rVV10, optB88-vdW and RPBE are single points on those structures. optB88-vdW is close kin to rev-vdW-DF2, so their agreement shows little, and RPBE has no dispersion, so it binds large fragments too weakly. A star marks what is adsorbed. Each fragment is alone in its cell on a clean face, where a film that grows is crowded and rough. Energies are electronic, with no zero-point energy unless they say so. The slab is Rh72, with its lowest 36 atoms held, in a cell of 1.07 nm² by 22.5 Å, with a dipole correction. Its k-mesh is 2×2 shifted for structures and 3×3 for energies, which are extrapolated from a Gaussian smearing of 0.2 eV. Each energy had a search for lower electronic states. rev-vdW-DF2's also tested for a magnet, and the other methods have spin only where it found one. Wavenumbers are with the slab held still, so by the reduced mass the stretch of a bond to one of its atoms is too low, by up to about half where that atom is much the lighter. Reactants and products are each at their lowest found, and apart, from runs that aren't among those timed here. Atoms count as bonded within 1.22 times the sum of their covalent radii plus 0.1 Å, and hollows of different stacking aren't told apart.", "search": "The learned potential PET-MAD began 18 scans and 40 guesses with the bonds half made, and refined the lowest, which it also tried at 24 other places. Another learned potential climbed from 32 copies of the lowest tops. DFT tried 3 of the lowest paths, and a lower one may exist. Moves between sites and conformers are taken to be faster than the step. One calculator jumped between all these structures, which is the likely cause of any warning on its trajectory's energy.", "known_errors": ["Against 15 barriers of small molecules on Ru, Rh, Ir and NiAl, derived from measurements (three are those of functionals that match molecular beams, one of them RPBE), the mean absolute error was 0.41 eV (46% of the mean size) in rev-vdW-DF2, 0.50 (55%) in r²SCAN+rVV10, 0.35 (39%) in optB88-vdW and 0.16 (18%) in RPBE. On average rev-vdW-DF2 put the 7 from the gas 0.56 eV (77%) too low, the 5 splittings on the surface 0.29 eV (31%) too low and the 3 recombinations 0.28 eV (22%) too high. In rev-vdW-DF2, 29 differences between them of over 0.2 eV (0.87 on average) were 58% off, and 86% had the right sign. So rev-vdW-DF2 missed our pass mark (0.2 eV and 25%, with differences under 50% off and 85% right in sign). RPBE met it. Trends between faces are barely tested. No measured case had a halogen, a precursor or a large ligand, or was on Mo or a silicide.", "A random 162 steps were searched again on PET-MAD alone, about three times as hard and from another seed. In rev-vdW-DF2 its top was over 0.1 eV lower (about 14% of a typical barrier) in 24, and that much higher in 11. Only 10 of the lower ones were converged saddles that lead to the products, and those were at most 0.5 eV lower.", "As a test of the program alone, VASP made r²SCAN+rVV10 single points on the same structures for 1099 steps of smaller fragments without spin. Its barriers differed from our DFT code's by a mean 0.004 eV (0.6% of their mean size), and by at most 0.03."], "outcome": "The top is a saddle that was converged on DFT's forces, with a negative curvature along its mode. DFT relaxations from its two sides gave the structures before and after it. Those could stop at 0.05 eV/Å, so either may be a shelf and no true minimum.", "top_above_the_reactants_eV": {"rev-vdW-DF2": 1.05, "r²SCAN+rVV10": 1.05, "optB88-vdW": 1.11, "RPBE": 1.13, "range": "0.08 eV, 7% of their mean size (0.06 eV without RPBE)"}, "reaction_energy_eV": {"rev-vdW-DF2": 0.39, "r²SCAN+rVV10": 0.32, "optB88-vdW": 0.44, "RPBE": 0.48, "range": "0.16 eV, 39% of their mean size (0.12 eV without RPBE)", "signs": "agree"}, "rates": {"about": "By transition-state theory, at kT/h over the highest in free energy of the top and the two sides, with no tunnelling, diffusion or count of equivalent paths. Where two fragments meet, a constant is per site, and is to be multiplied by both coverages. The adsorbate's atoms vibrate harmonically on a rigid slab, with imaginary modes and those under 50 cm⁻¹ raised to that, which understates the entropy of what is loosely bound.", "°C": [200, 300, 400], "forward": {"rev-vdW-DF2_zero_point_change_to_the_top_eV": -0.14, "rev-vdW-DF2_prefactor_over_the_top_at_300_°C_per_s": "1.5e+13", "log10_rate_constant_per_s": {"rev-vdW-DF2": [3.4, 5.1, 6.4], "r²SCAN+rVV10": [3.4, 5.2, 6.4], "optB88-vdW": [2.7, 4.6, 6.0], "RPBE": [2.5, 4.5, 5.8], "range": [0.9, 0.7, 0.6], "range_without_RPBE": [0.7, 0.6, 0.4]}}, "backward": {"rev-vdW-DF2_zero_point_change_to_the_top_eV": -0.02, "rev-vdW-DF2_prefactor_over_the_top_at_300_°C_per_s": "7.8e+12", "log10_rate_constant_per_s": {"rev-vdW-DF2": [6.0, 7.2, 8.1], "r²SCAN+rVV10": [5.3, 6.6, 7.6], "optB88-vdW": [5.9, 7.2, 8.0], "RPBE": [6.1, 7.3, 8.2], "range": [0.8, 0.7, 0.6], "range_without_RPBE": [0.7, 0.6, 0.5]}}}, "in_rev-vdW-DF2": {"apart": {"CHC*": "C to 3 Rh; C to 2 Rh", "C2*": "C to 2 Rh; C to 3 Rh", "H*": "H to 2 Rh"}, "along_the_path": {"before": {"eV_against_the_top_on_the_structures_mesh": -0.64, "parting_C2–H3_Å": 1.1, "bonded": "C to 4 Rh; C to 2 Rh"}, "top": {"eV_against_the_top_on_the_structures_mesh": 0.0, "parting_C2–H3_Å": 1.56, "bonded": "C to 2 Rh; C to 3 Rh; H to 1 Rh"}, "after": {"eV_against_the_top_on_the_structures_mesh": -0.59, "parting_C2–H3_Å": 3.21, "bonded": "C to 2 Rh; C to 3 Rh; H to 3 Rh"}}, "at_the_top": {"bonds_to_the_slab_Å": {"C1–Rh(s)": [1.97, 1.97], "C2–Rh(s)": [1.97, 2.08, 2.08], "H3–Rh(s)": [1.64]}, "own_bonds_Å": {"C1–C2": 1.38}, "bader_charge_e": -0.57, "bader_charges_e": {"C1": -0.25, "C2": -0.36, "H3": 0.03}, "work_function_eV": {"clean": 5.15, "with_it": 5.21}, "d_band_centre_of_the_bonded_atoms_when_clean_eV": -1.76, "largest_move_of_a_slab_atom_Å": 0.24, "wavenumbers_cm-1": "812i 309 347 353 416 429 598 1245 1816", "structure_Å": "C1 0.00 0.00 0.63; C2 0.81 0.99 0.11; H3 1.61 1.97 1.04; Rh(s) -1.88 -0.16 0.08; Rh(s) 0.22 -1.88 0.08; Rh(s) -0.48 1.60 -1.39; Rh(s) 1.67 -0.15 -1.39; Rh(s) 2.00 2.45 -0.48"}}, "run_times": ["a search for a fragment's poses with the learned potential PET-MAD (75 atoms): 126 s on 16 vCPUs (AMD EPYC).", "a search for a step's saddles with the learned potential PET-MAD (75 atoms): 546 s on 16 vCPUs (AMD EPYC).", "rev-vdW-DF2 search for a saddle and its ends in our DFT code, with the learned potential PET-MAD choosing the steps, 2 runs (75 atoms): 588 to 675 s each on 16 vCPUs (AMD EPYC, Intel Xeon).", "rev-vdW-DF2 relaxation of a slab in our DFT code (72 atoms): 34 s on 16 vCPUs (AMD EPYC).", "rev-vdW-DF2 single point on a slab in our DFT code, with a search for lower electronic states, 3 runs (72 to 75 atoms): 15 to 287 s each on 16 vCPUs (AMD EPYC).", "r²SCAN+rVV10 single point on a slab in our DFT code, with a search for lower electronic states, 2 runs (72 to 75 atoms): 139 to 437 s each on 16 vCPUs (AMD EPYC, Intel Xeon).", "optB88-vdW single point on a slab in our DFT code, with a search for lower electronic states, 2 runs (72 to 75 atoms): 33 to 185 s each on 16 vCPUs (AMD EPYC, Intel Xeon).", "RPBE single point on a slab in our DFT code, with a search for lower electronic states, 2 runs (72 to 75 atoms): 38 to 46 s each on 16 vCPUs (AMD EPYC).", "searches for saddles and their ends with a learned potential, and not DFT (75 atoms): 25 s on one shared H100.", "rev-vdW-DF2 force constants of an adsorbate by finite differences in our DFT code (75 atoms): 769 s on 16 vCPUs (Intel Xeon)."]}